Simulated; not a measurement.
{"formula": "Cs3Sr2Br7", "space_group": "I4/mmm", "property": "orbital make-up of the electronic states", "method": {"name": "r²SCAN+rVV10, with Löwdin's projections of the states", "program": "our DFT code", "known_error": "In our tests on 61 crystals, our DFT code and VASP agreed within 0.05 eV on a centre and 1 point on a share nine times in ten, but another choice of orbitals often changes a share by 10 to 60% of itself, and typically moves a centre by 0.1 eV, or by 0.3 for an early metal's d and 0.7 for a metal's p."}, "notes": ["Our DFT code projects the states on free atoms' orbitals, made orthogonal by Löwdin's method, and our own script averages over energy, so counts and shares are approximate.", "A shell's centre is the mean energy of the middle 80% of its filled states, over all its element's atoms, and its marks are the means around their 10% and 90% points. Its count includes its share of the bonds, so a formally empty shell has one too.", "Energies are from the valence-band top, and states are counted down to −17 eV. A shell may have gaps between its marks, so its centre is a mean and needn't be a level. Weight in a distant band can pull a mark far out, and the centre too.", "The shares of the highest filled and the lowest empty state are means over any states that are degenerate with them. Those within 0.3 eV can differ, since a flatter band nearby can outweigh that state.", "The empty d shell of Sr is projected on for the shares, and not for the counts.", "The empty d shell of Cs isn't projected on, so the other atoms' shares take in part of that weight.", "The d shell of Sr is wide enough to take in part of the neighbours' states, so its weight in the filled states can be too high.", "These states are calculated without spin–orbit coupling, which would split Br 4p and Cs 5p.", "The remaining notes are on the crystal's structure and ground state.", "The gap of a halide in r²SCAN+rVV10 is typically 25 to 35% too narrow, by our tests."], "caution": "Some of these results are doubtful; see the notes after them.", "values": {"filled_shells": {"Cs 5p": {"electrons_per_atom": 6.0, "centre_eV": -6.67, "lower_mark_eV": -6.8, "upper_mark_eV": -6.6}, "Br 4p": {"electrons_per_atom": 5.8, "centre_eV": -0.85, "lower_mark_eV": -1.7, "upper_mark_eV": -0.2}}, "shares_within_0.3_eV_of_the_valence_band_top_percent": {"Br 4p": 98, "Sr 4d": 1, "the rest": 1}, "shares_within_0.3_eV_of_the_conduction_band_bottom_percent": {"Br 4p": 2, "the rest": 98}, "shares_of_the_highest_filled_state_percent": {"Br 4p": 99}, "shares_of_the_lowest_empty_state_percent": {"the rest": 100}}, "structure": {"cell": {"a": 5.885, "c": 29.588}, "sites": [["Cs", "2a", 0, 0, 0], ["Cs", "4e", 0, 0, 0.1802], ["Sr", "4e", 0, 0, 0.3989], ["Br", "2b", 0, 0, 0.5], ["Br", "4e", 0, 0, 0.2989], ["Br", "8g", 0, 0.5, 0.0953]], "relaxed_in": "r²SCAN+rVV10", "starting_structure": "a calculated one from the Alexandria database"}, "ground_state": {"method": "r²SCAN+rVV10", "program": "our DFT code", "energy_above_hull_meV_per_atom": 41, "magnetic_order": "none"}, "notes_on_the_results": {"notes": ["The highest energy at which Cs 5p holds most of the states is −6.56 eV, and the next band begins 4.10 eV above that.", "The rest of the states lies in shells that aren't named, such as most elements' outer s, or in no orbital, as between the atoms. At the conduction-band bottom it is so large that the named shells are a poor description. Most metals' empty p shells aren't projected on, so their neighbours' counts and shares take in part of that weight."]}, "run_times": {"this_property": ["Our DFT code, r²SCAN+rVV10 single point with density of states, 2 runs (12 atoms, 5×5×5 k-mesh, 10×10×10 k-mesh for the density of states): 19 to 22 s each on 16 vCPUs (AMD EPYC).", "Of these, the runs added for the analysis of the shells (methods run: r²SCAN+rVV10) used 5.9 vCPU-minutes.", "Of these, the runs added for the analysis of the band edges (methods run: r²SCAN+rVV10) used 5.1 vCPU-minutes.", "A calculation may also rest on runs that weren't added for it."]}}